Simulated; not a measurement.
{"formula": "C12H9ClN4O6", "space_group": "P2_1", "property": "refractive index and optical absorption", "method": {"name": "r²SCAN+rVV10 by independent particles, moved to HSE06's gap, without excitons, local fields, phonons or spin–orbit coupling", "program": "dft", "known_error": "In our tests on three crystals of molecules or rare-gas atoms the refractive index was 6 to 9% too high, partly because their relaxed cells are denser than the measured ones."}, "notes": ["Local fields, which are strong in a molecule or a molecular ion, would lower the index most along its bonds, and can halve the birefringence, though they hardly changed a carbonate's.", "The onsets rest on HSE06's gap, which is too narrow in such crystals, and leave out excitons, which lower a real edge and so take back much of that error, or reverse it. In our two tests, that gap lay 0.3 and 0.4 eV above the measured edge of absorption.", "Coordinates of k are in the reciprocal axes of the conventional cell.", "The remaining notes are on the crystal's structure and ground state.", "In a crystal of molecules, the gap in r²SCAN+rVV10 was typically 35 to 45% narrower than by G₀W₀ in our tests."], "structure": {"cell": {"a": 3.623, "b": 12.574, "c": 14.163, "beta": 94.41}, "sites": [["C", "2a", 0.0234, 0, 0.4404], ["C", "2a", 0.0451, 0.3554, 0.125], ["C", "2a", 0.0503, 0.0332, 0.8127], ["C", "2a", 0.0751, 0.4295, 0.1977], ["C", "2a", 0.1148, 0.8578, 0.2969], ["C", "2a", 0.0988, 0.5216, 0.655], ["C", "2a", 0.1243, 0.8883, 0.9607], ["C", "2a", 0.1931, 0.9052, 0.4623], ["C", "2a", 0.2052, 0.0649, 0.901], ["C", "2a", 0.2438, 0.833, 0.3889], ["C", "2a", 0.2487, 0.9927, 0.9763], ["C", "2a", 0.4246, 0.0192, 0.0728], ["H", "2a", 0.0174, 0.5586, 0.5055], ["H", "2a", 0.0237, 0.0879, 0.7537], ["H", "2a", 0.1444, 0.8023, 0.2393], ["H", "2a", 0.1455, 0.2748, 0.135], ["H", "2a", 0.1559, 0.8324, 0.0185], ["H", "2a", 0.3201, 0.6676, 0.6325], ["H", "2a", 0.2934, 0.8862, 0.5342], ["H", "2a", 0.3599, 0.6243, 0.7498], ["H", "2a", 0.2739, 0.452, 0.8212], ["O", "2a", 0.1934, 0.4539, 0.3584], ["O", "2a", 0.4154, 0.1067, 0.1098], ["O", "2a", 0.4332, 0.3164, 0.2944], ["O", "2a", 0.4138, 0.4351, 0.8872], ["O", "2a", 0.5052, 0.6779, 0.341], ["O", "2a", 0.517, 0.7108, 0.4917], ["N", "2a", 0.0543, 0.4491, 0.7244], ["N", "2a", 0.2449, 0.3978, 0.2903], ["N", "2a", 0.264, 0.6127, 0.6813], ["N", "2a", 0.431, 0.7344, 0.4082], ["Cl", "2a", 0.3512, 0.1952, 0.9109]], "relaxed_in": "r²SCAN+rVV10", "starting_structure": "a measured one from the Crystallography Open Database"}, "values": {"refractive_index_at_long_wavelengths": 1.89, "electronic_permittivity": 3.56, "refractive_index_at_589_nm": 2.0, "refractive_index_at_589_nm_by_polarisation": {"at 21° from a": 1.65, "at 26° from c": 2.08, "along b": 2.22}, "birefringence_at_long_wavelengths": 0.444, "birefringence_at_589_nm": 0.568, "abbe_number": 7.9, "onset_of_direct_absorption_at_1_per_μm_eV": 2.87, "onset_above_band_gap_eV": 0.0, "onset_of_direct_absorption_at_10_per_μm_eV": 3.32, "direct_absorption_at_589_nm_per_μm": 0, "efficiency_of_an_ideal_solar_cell_0.5_μm_thick_by_direct_absorption_percent": 5.5}, "ground_state": {"method": "r²SCAN+rVV10", "program": "dft", "energy_above_hull_meV_per_atom": 411, "magnetic_order": "none"}, "notes_on_the_results": {"notes": ["Every transition is moved up by 0.78 eV, which makes the least direct gap 2.87 eV, as in HSE06. That is also its band gap.", "The transition across r²SCAN+rVV10's least direct gap, at the zone-boundary point k = (0.5, 0, 0), is weak: its Kane energy 2|p|²/m is 0.29 eV, as a mean over polarisations. The first transition at that point whose mean Kane energy is 1 eV or more lies 0.50 eV higher.", "Some polarisation reaches 1 per μm at 2.87 eV, and at 3.42 eV all of them do, a spread of 0.55 eV. The first polarisation lies along b and the last at 32° from c, 90° apart. In between, the strongest absorption falls back to 0.00 per μm, at 3.24 eV.", "Up to 10 eV, the mean ε₂, smoothed by 0.1 eV, has 7 peaks, of which the lowest in energy and the most prominent are 4.8 at 3.5 eV, 2.6 at 4.8 eV, 4.1 at 5.4 eV and 1.7 at 7.8 eV.", "Sunlight (AM1.5G) offers 2.6 mA/cm² above the band gap of 2.87 eV, of which a film 500 nm thick on a mirror, with no reflection at its front, absorbs 2.3. With only the radiative loss of a perfect absorber with that gap, a film's efficiency would be 5.5%.", "The remaining notes are on the crystal's structure and ground state.", "Its volume ends 5% smaller than in the measured structure from which it began. The calculation leaves out thermal and zero-point expansion."]}, "run_times": {"this_property": ["HSE06 single point with band energies (64 atoms, 24 k-points, bands at 5 k-points): 2.5 min on 32 vCPUs (Intel Xeon).", "r²SCAN+rVV10 single point with independent-particle optics (64 atoms, 28 k-points, 14-point k-mesh for the optics, 275 bands, k·p interpolation between the k-points): 96 s on 16 vCPUs (Intel Xeon).", "r²SCAN+rVV10 single point with independent-particle optics (64 atoms, 28 k-points, 1 k-point for the optics, 83 empty bands): 49 s on 16 vCPUs (Intel Xeon).", "Together these used 2.0 vCPU-hours."]}}